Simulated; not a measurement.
{"formula": "TiFe6P4", "space_group": "P-6m2", "property": "altermagnetism and spin splitting", "method": {"name": "r²SCAN", "program": "dft", "known_error": "Its classing of a given order agreed with a second analysis for all 137 antiferromagnets in our tests, so it is as sure as the calculated order and structure."}, "notes": ["The remaining notes are on the crystal's structure and ground state.", "r²SCAN puts the magnetic metals Cr, Fe and Co too low in energy beside many of their compounds, so one that has been made can seem unstable, most of all where that element is among its competing phases.", "r²SCAN can give a metal moments that are too large, or that the real one lacks, and can choose the wrong order."], "caution": "The crystal's structure or ground state is in some doubt; see the notes after the results.", "values": {"is_altermagnet": false, "largest_spin_moment_within_a_sphere_μB": 2.12}, "structure": {"cell": {"a": 6.518, "c": 3.476}, "sites": [["Ti", "1a", 0, 0, 0], ["Fe", "3j", 0.5408, 0.4592, 0], ["Fe", "3k", 0.2011, 0.7989, 0.5], ["P", "1c", "1/3", "2/3", 0], ["P", "3k", 0.8213, 0.1787, 0.5]], "relaxed_in": "r²SCAN", "starting_structure": "a guess, made by putting other elements into another crystal's structure, and relaxing or resizing it with learned potentials"}, "ground_state": {"method": "r²SCAN", "program": "dft", "energy_above_hull_meV_per_atom": 56, "magnetic_order": "antiferromagnetic"}, "notes_on_the_results": {"notes": ["In the calculated order, spins are parallel out to 2.59 Å, and opposed in half of the Fe1–Fe2 pairs at 2.69 Å and in all of the Fe1–Fe1 pairs at 3.48 Å. An element's sites are numbered as they come in the structure. The real crystal's pattern can be another.", "It isn't an altermagnet, since a translation takes one spin's atoms to the other's, which makes the two spins' bands the same at every k-point. None of the orders that were searched is one.", "The remaining notes are on the crystal's structure and ground state.", "In its magnetic order, a distortion shifts atoms by up to 0.04 Å, which is averaged out in the structure that is given."]}}